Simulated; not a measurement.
{"formula": "TiO2", "space_group": "Pbca", "property": "barrier to an ion's migration", "of": {"ion": "O", "charge": -2, "mechanism": "vacancy", "path": "the easiest that leads in all three directions"}, "method": {"name": "r²SCAN in a supercell, on paths from nudged elastic bands in the learned potential PET-MAD", "program": "The DFT code, with UPET 0.3.1 and ASE 3.30 for the paths", "known_error": "For doubly charged ions in crystals without moments we have compared only four barriers with measurements, which plain r²SCAN missed by 0.1 to 0.3 eV, three of them too low."}, "notes": ["The barrier is the least energy, above the lowest form of one isolated vacancy, at which the hops that were found join into one network in three directions. The energy to make the vacancy, its binding to other defects, and zero-point motion are left out.", "The supercell has 96 atoms and repeats every 10.7 Å, with the crystal's lattice held. The vacancy is made by removing O²⁻, against a uniform background charge, so no polaron goes with it.", "The potential's own figures and the size corrections come from structures that the learned potential PET-MAD relaxed and DFT didn't. The potential was trained on r²SCAN, and has no notion of charge.", "Each energy has its own size correction, for the strain between the defect and its periodic copies, which the potential finds in a cell of 288 atoms.", "An element's sites are numbered in the order in which the structure lists them.", "The search follows a limited number of forms and hops, and can miss a lower path.", "Fixed settings of the search for hops, unless a run says otherwise: BFGS relaxes the defect's forms to 0.015 eV/Å or for 150 steps, whichever comes first. Each hop is first relaxed halfway along, in up to 5 of the roomiest ways past the atoms in between. Only hops that may bear on a barrier, and a few more, get a band, by one of those ways. Another way gets one only if its middle lies below that band's top, so a lower way can be missed. A band starts with 5 to 9 images between its ends, and has springs of 1 eV/Å² and the improved tangent. FIRE moves it to 0.3 eV/Å or for 25 steps, and then, with its top image climbing and looser limits for the others, to 0.04 eV/Å or for 80 steps. A band that passes a resting place is split there. A top image that hasn't settled is then moved on its own, by BFGS. A hop is given up if its ends relax to other places, if over 0.12 eV/Å is left on its top image, or if an atom jumps over 2.2 Å between images. In a larger cell BFGS relaxes each form and saddle to 0.01 eV/Å or for 110 steps, with a saddle kept from moving along its unstable mode, or along its band if none is found. It counts as lost there if its fastest atom's distance to one of its 4 nearest neighbours changes by over 0.3 Å. Any band still running 120 minutes into the search is stopped, and so is any relaxation at 180 minutes.", "Fixed settings of the denser bands in PET-MAD: up to 12 hops that still have no saddle, and may decide the easiest path or the barrier that was asked for, get such bands from two starts, and keep the lower. Those have 7 to 35 images between their ends, whatever number the run has set, and springs of 5 eV/Å². FIRE moves them whole for up to 250 steps, and only then do their top images climb, by BFGS. They are given up 220 minutes into the search, and in this potential the search's other two limits on time are 180 minutes longer than usual.", "Fixed settings of DFT's correction of a hop: it takes up to 10 quasi-Newton steps, which start from the potential's force constants and move no atom over 0.2 Å. They end once the next is predicted to change the energy by under 0.02 eV, or 0.06 after the last that is allowed, and that change is added. A saddle whose first forces reach 0.15 eV/Å (rms) is also tested by a step off it, if any step is left.", "The remaining notes are on the crystal's structure and ground state.", "The gap in r²SCAN is typically 20 to 30% too narrow, by our tests."], "caution": "Some of these results are doubtful; see the notes after them.", "structure": {"cell": {"a": 5.135, "b": 9.189, "c": 5.454}, "sites": [["Ti", "8c", 0.1382, 0.129, 0.0944], ["O", "8c", 0.0353, 0.7302, 0.11], ["O", "8c", 0.1829, 0.5103, 0.3511]], "relaxed_in": "r²SCAN", "starting_structure": "a measured one from the Crystallography Open Database"}, "values": {"barrier_in_all_three_directions_eV": 1.58, "hops_calculated_in_DFT": [{"between": "O2 and O1", "length_Å": 2.72, "saddle_above_the_lowest_form_eV": 1.58}, {"between": "O1 and O1", "length_Å": 2.86, "saddle_above_the_lowest_form_eV": 1.58}, {"between": "O2 and O2", "length_Å": 2.79, "direction": "in the ac plane", "saddle_above_the_lowest_form_eV": 1.81}, {"between": "O2 and O2", "length_Å": 2.82, "saddle_above_the_lowest_form_eV": 1.84}], "neighbours_of_the_moving_ion": {"at_the_limiting_saddle": "1 Ti at 1.83 Å, 1 more Ti at 2.15 Å and 3 O at 2.45 to 2.60 Å", "nearest_other_atom_there": "Ti at 2.51 Å", "nearest_Ti_there_had_they_not_moved": "1.69 Å", "nearest_Ti_when_it_is_on_its_lattice_site": "3 at 1.92 to 2.06 Å"}, "size_correction_in_the_barrier_eV": 0.02, "by_the_learned_potential_alone": {"barrier_in_all_three_directions_eV": 1.55, "energies_along_the_limiting_hop_without_size_correction_eV": [0.0, 0.38, 1.12, 1.53, 1.34, 0.81, 0.45], "limiting_hop_bows_by_Å": 0.3}}, "ground_state": {"method": "r²SCAN", "program": "dft", "energy_above_hull_meV_per_atom": 0, "magnetic_order": "none"}, "notes_on_the_results": {"notes": ["As the potential relaxes it, without DFT, the vacancy is lowest at O2. It is 0.41 eV higher at O1.", "The path also needs 3 other kinds of hop, with lower saddles, which this calculation left to the potential.", "On the potential's vacancy and saddle, r²SCAN found forces of 0.09 eV/Å (rms). Relaxing them in r²SCAN moved atoms by up to 0.03 Å. That took 1 step for the vacancy and 1 step for the saddle.", "Of 17 candidate hops, the potential has a finished band for 9. With no correction for the cell's size, it has the limiting hop's top at 1.53 eV. The lowest hops that this calculation left to the potential are one from O2 to O2, of 2.49 Å, with its top at 0.22 eV; one from O2 to O1, of 2.53 Å, at 0.57 eV; one from O1 to O1, of 2.75 Å in the bc plane, at 1.30 eV. Those with no finished band include one from O2 to O1, of 2.87 Å along ⟨122⟩, whose roughly relaxed middle lies at 1.92 eV.", "The easiest path, which crosses the crystal in the bc plane, takes 1.26 eV, by a calculation that rests partly on structures which only the potential relaxed.", "In the supercell the potential has 1.30 eV for the saddle that limits its own easiest path, and on the same structures, with no atom moved, a second potential, PET-OMat, has 1.21 eV."]}, "run_times": {"this_property": ["The learned potential PET-MAD, relaxations and nudged elastic bands for a vacancy's hops, then single points of the smaller cell in PET-OMat (95 atoms, at least 9 paths, minima and saddles relaxed again with 287 atoms): 98 min on 16 vCPUs (Intel Xeon).", "The learned potential PET-MAD, finite-difference Hessian to precondition DFT's steps, 5 runs (95 atoms): 1.9 to 2.1 min each on 4 vCPUs (AMD EPYC), summing to 10 min.", "r²SCAN single point, 10 runs (95 atoms, 1 k-point, charged cell): 34 to 39 s each on 4 vCPUs (Intel Xeon), summing to 6.1 min.", "Together these used 27 vCPU-hours."]}}